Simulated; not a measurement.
{"formula": "CaPbF6", "space_group": "Fm-3m", "property": "lattice thermal conductivity", "of": {"temperature_K": 300}, "method": {"name": "harmonic phonons by finite displacements in r²SCAN", "program": "Our DFT code for the forces and phonopy 4.13 for the interpolation, with our own scripts for the force constants and sums", "known_error": "In our tests of r²SCAN, 11 of 136 crystals with a measured structure had an imaginary mode, and in 7 crystals whose lowest mode was at 20i to 73i cm⁻¹, VASP's lay within 9 cm⁻¹ of it."}, "notes": ["The vibrations are calculated without spin–orbit coupling, which can shift them with such heavy atoms.", "The remaining notes are on the crystal's structure and ground state.", "The gap of a halide in r²SCAN is typically 25 to 35% too narrow, by our tests."], "caution": "Some of these results are doubtful; see the notes after them.", "values": {"conductivity_W_per_m_K": null}, "structure": {"cell": {"a": 8.622}, "sites": [["Ca", "4a", 0, 0, 0], ["Pb", "4b", 0.5, 0.5, 0.5], ["F", "24e", 0.2603, 0, 0]], "relaxed_in": "r²SCAN", "starting_structure": "a calculated one from the Materials Project"}, "ground_state": {"method": "r²SCAN", "program": "our DFT code", "energy_above_hull_meV_per_atom": 8, "magnetic_order": "none"}, "notes_on_the_results": {"notes": ["No conductivity was calculated, since the Boltzmann equation needs every phonon to be real.", "There are imaginary modes at 3 of the 8 wavevectors that were calculated. The lowest calculated mode is 30i cm⁻¹ at Γ. It has 100% of its kinetic energy on F. F moves furthest. So the crystal would distort at 0 K, unless zero-point motion prevents it. Heat can make such a structure stable, which harmonic phonons can't show."]}, "run_times": {"this_property": ["Our DFT code, r²SCAN single point, 12 runs: from 7 s (8 atoms, 4×4×4 k-mesh) to 26 s (16 atoms, 32 k-points) on 4 vCPUs (AMD EPYC), summing to 3.5 min.", "Our DFT code, r²SCAN single point, 20 runs (32 atoms, 16 k-points): 13 to 22 s each on 16 vCPUs, summing to 5.0 min.", "Our DFT code, r²SCAN DFPT permittivity and Born charges with their ground state (8 atoms, 4×4×4 k-mesh, further k-points of its own for the field's response): 19 s on 4 vCPUs (AMD EPYC).", "phonopy, phonon spectrum and thermal properties from given force constants (8 atoms): 3 s on 4 vCPUs (AMD EPYC).", "phonopy, phonon density of states from given force constants (8 atoms): 4 s on 4 vCPUs (AMD EPYC).", "Together these used 95 vCPU-minutes."]}}